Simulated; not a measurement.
{"series": "Loss of a proton from M(II) with 2 × imidazole, at a net charge of +2", "what_changes": "the element M", "about": "These values are gathered from the members' own records, and the series may have further members that aren't given here. A pair of members is compared in the methods that have both. The methods disagree on it if two put it in opposite orders, each by more than any stated margin, and it's otherwise too close to tell if one is within that margin. Signs are counted likewise. A percentage is null where the mean size is within the margin. Agreement between methods doesn't show that they're right.", "quantities": [{"quantity": "pKa, with 12 outer waters", "methods_and_checks": ["Single points in def2-TZVPD and SMD water, with any CCSD(T) in a local approximation (DLPNO) and near its basis limit, on B3LYP-D4's structures and vibrations of the lowest forms that a learned potential proposed, at 25 °C. Any CCSD(T) has ωB97M-V's outer waters. All methods share their arrangements, which scatter by about 6 kJ/mol a solute, so small differences between members may be chance. Against 183 pKa values of complexes and oxoacids that were measured, or follow from measured constants, ωB97M-V's values with 12 outer waters were 1.6 powers of ten off on average (26% of their mean size), with a mean error of −0.3. The other methods' average misses were: PBE0-D3(BJ) 2.2, r²SCAN-D4 2.6, CCSD(T) 2.1 (on 81). Between like-charged cases that differ only in the ion or the ligand, the 1548 changes were off by 55% of their measured mean size, and 90% of the 1221 of a power of ten or more had the right sign. Within one oxidation state, the 563 changes were off by 80% of their measured mean size, and 85% of the 362 of a power of ten or more had the right sign. The check of ωB97M-V, whose marks were 2 powers of ten, 50% and 85%, was missed. "], "members": [{"member": "Co", "note": "[Co(C₃H₄N₂)₂(H₂O)₄]²⁺ ⇌ [Co(C₃H₄N₂)₂(OH)(H₂O)₂]⁺ + H₂O + H⁺.", "ωB97M-V": 10.7, "PBE0-D3(BJ)": 6.0, "r²SCAN-D4": 5.8}, {"member": "Ni", "note": "[Ni(C₃H₄N₂)₂(H₂O)₄]²⁺ ⇌ [Ni(C₃H₄N₂)₂(OH)(H₂O)₃]⁺ + H⁺.", "ωB97M-V": 9.4, "PBE0-D3(BJ)": 7.4, "r²SCAN-D4": 6.5}, {"member": "Cu", "note": "[Cu(C₃H₄N₂)₂(H₂O)₃]²⁺ ⇌ [Cu(C₃H₄N₂)₂(OH)(H₂O)₂]⁺ + H⁺.", "ωB97M-V": 7.4, "PBE0-D3(BJ)": 5.7, "r²SCAN-D4": 5.2}, {"member": "Zn", "note": "[Zn(C₃H₄N₂)₂(H₂O)₄]²⁺ ⇌ [Zn(C₃H₄N₂)₂(OH)(H₂O)]⁺ + 2 H₂O + H⁺.", "ωB97M-V": 8.3, "PBE0-D3(BJ)": 2.3, "r²SCAN-D4": 4.8}], "agreement": {"margin": 0.5, "all methods": {"on_each_member's_sign": {"agree": 4, "disagree": 0}, "on_each_pair's_order": {"agree": 3, "disagree": 2, "too_close_to_tell": 1}}, "PBE0-D3(BJ) against ωB97M-V": {"on_each_member's_sign": {"agree": 4, "disagree": 0}, "on_each_pair's_order": {"agree": 3, "disagree": 2, "too_close_to_tell": 1}, "mean_difference": -3.6, "mean_absolute_difference_as_percent_of_the_mean_size": 40.2, "mean_absolute_difference_in_changes_between_members_as_percent_of_their_mean_size": 141.8}, "r²SCAN-D4 against ωB97M-V": {"on_each_member's_sign": {"agree": 4, "disagree": 0}, "on_each_pair's_order": {"agree": 4, "disagree": 1, "too_close_to_tell": 1}, "mean_difference": -3.38, "mean_absolute_difference_as_percent_of_the_mean_size": 37.7, "mean_absolute_difference_in_changes_between_members_as_percent_of_their_mean_size": 79.1}}}, {"quantity": "pKa, with no outer waters", "methods_and_checks": ["Single points in def2-TZVPD and SMD water, with any CCSD(T) in a local approximation (DLPNO) and near its basis limit, on B3LYP-D4's structures and vibrations of the lowest forms that a learned potential proposed, at 25 °C. Each species' form was chosen by ωB97M-V, allowing for outer waters, and so needn't be its lowest without them, or in another method. Against 184 pKa values of complexes and oxoacids that were measured, or follow from measured constants, ωB97M-V's values with no outer waters were 3.7 powers of ten off on average (61% of their mean size), with a mean error of −1.6. The other methods' average misses were: PBE0-D3(BJ) 3.7, r²SCAN-D4 3.6, LC-ωPBE-D3(BJ) 3.8, CCSD(T) 4.3 (on 98). Between like-charged cases that differ only in the ion or the ligand, the 1583 changes were off by 91% of their measured mean size, and 87% of the 1256 of a power of ten or more had the right sign. Within one oxidation state, the 564 changes were off by 118% of their measured mean size, and 85% of the 363 of a power of ten or more had the right sign. The check of ωB97M-V, whose marks were 2 powers of ten, 50% and 85%, was missed. "], "members": [{"member": "Co", "note": "[Co(C₃H₄N₂)₂(H₂O)₄]²⁺ ⇌ [Co(C₃H₄N₂)₂(OH)(H₂O)₂]⁺ + H₂O + H⁺.", "ωB97M-V": 9.6, "PBE0-D3(BJ)": 11.2, "r²SCAN-D4": 9.4, "LC-ωPBE-D3(BJ)": 10.8}, {"member": "Ni", "note": "[Ni(C₃H₄N₂)₂(H₂O)₄]²⁺ ⇌ [Ni(C₃H₄N₂)₂(OH)(H₂O)₃]⁺ + H⁺.", "ωB97M-V": 11.6, "PBE0-D3(BJ)": 13.9, "r²SCAN-D4": 12.2, "LC-ωPBE-D3(BJ)": 14.3}, {"member": "Cu", "note": "[Cu(C₃H₄N₂)₂(H₂O)₄]²⁺ ⇌ [Cu(C₃H₄N₂)₂(OH)(H₂O)₂]⁺ + H₂O + H⁺.", "ωB97M-V": 5.2, "PBE0-D3(BJ)": 7.4, "r²SCAN-D4": 5.4, "LC-ωPBE-D3(BJ)": 6.9}, {"member": "Zn", "note": "[Zn(C₃H₄N₂)₂(H₂O)₄]²⁺ ⇌ [Zn(C₃H₄N₂)₂(OH)(H₂O)]⁺ + 2 H₂O + H⁺.", "ωB97M-V": 4.0, "PBE0-D3(BJ)": 5.2, "r²SCAN-D4": 5.7, "LC-ωPBE-D3(BJ)": 4.1}], "agreement": {"margin": 0.5, "all methods": {"on_each_member's_sign": {"agree": 4, "disagree": 0}, "on_each_pair's_order": {"agree": 5, "disagree": 0, "too_close_to_tell": 1}}, "PBE0-D3(BJ) against ωB97M-V": {"on_each_member's_sign": {"agree": 4, "disagree": 0}, "on_each_pair's_order": {"agree": 6, "disagree": 0}, "mean_difference": 1.83, "mean_absolute_difference_as_percent_of_the_mean_size": 24.0, "mean_absolute_difference_in_changes_between_members_as_percent_of_their_mean_size": 14.3}, "r²SCAN-D4 against ωB97M-V": {"on_each_member's_sign": {"agree": 4, "disagree": 0}, "on_each_pair's_order": {"agree": 5, "disagree": 0, "too_close_to_tell": 1}, "mean_difference": 0.575, "mean_absolute_difference_as_percent_of_the_mean_size": 8.9, "mean_absolute_difference_in_changes_between_members_as_percent_of_their_mean_size": 22.4}, "LC-ωPBE-D3(BJ) against ωB97M-V": {"on_each_member's_sign": {"agree": 4, "disagree": 0}, "on_each_pair's_order": {"agree": 6, "disagree": 0}, "mean_difference": 1.43, "mean_absolute_difference_as_percent_of_the_mean_size": 18.8, "mean_absolute_difference_in_changes_between_members_as_percent_of_their_mean_size": 30.5}}}]}